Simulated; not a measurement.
{"step": "H2* → 2 H*", "covered_by": "O*, 12 in the cell, or 10.4 a nm²", "face": "NiSi₂(111)", "about": "Part of a network of reactions for the thermal atomic layer deposition of NiSi2 on itself. The slab was cut from the crystal at rev-vdW-DF2's lattice (a = 5.437 Å), and is 10.9 Å thick, with its lowest 50% of atoms held and Si outermost. In rev-vdW-DF2 it had the lowest surface energy of 18 endings of 9 low-index faces that aren't polar, each in its smallest cell, at chemical potentials midway between those of the film's equilibria with its two neighbouring solids. In rev-vdW-DF2's tests of this slab with Cl, CO and an adatom, a finer k-mesh than the energies' moved an energy of adsorption by up to 0.02 eV (2.5%), a wider cell (where the site was the same) by 0.009 eV (1.1%), and more held layers by 0.01 eV (1.2%), where the percentages are of those energies' mean size.", "method": "Plane-wave PAW DFT in our DFT code. rev-vdW-DF2 made the structures and vibrations, from starts that learned potentials proposed, and r²SCAN+rVV10, optB88-vdW and RPBE are single points on those structures. optB88-vdW is close kin to rev-vdW-DF2, so their agreement shows little. RPBE has no dispersion, so it binds large fragments too weakly, to the slab and to each other. A star marks what is adsorbed. Energies are electronic, with no zero-point energy unless they say so. PET-MAD ran with D3 dispersion. The layer's copies are spectators, and whatever the equation names is added to them. Every structure has that same count, which stay whole on the slab but are arranged anew, and its energy is taken against the layer alone, as its own search arranged it, which needn't be the lowest way. What is added can squeeze the spectators into the rest of a small cell, which can cost more than on a wide face at this coverage. Only a metal atom that is added, bare or in a complex, may bond to spectators, and not if one of its ligands is their like. Any other bond to one counts as another species, and so as another step. Whether such a layer would form, or last at a process's temperature, isn't tested here. Each reactant and product is at its lowest found, in a cell of its own with the whole layer.", "the_layer_alone_in_rev-vdW-DF2": {"copies_by_their_bonds": {"O to 2 Si": 5, "O to 1 Ni and 1 Si": 5, "O to 1 Ni and 2 Si": 2}, "copies_under_a_slab_atom": 1, "it_rebuilds_the_face": "It moves atoms of the slab by up to about 1.6 Å."}, "search": "The learned potential PET-MAD began 18 scans and 40 guesses with the bonds half made, tried tops in 96 further arrangements of the spectators, and refined the lowest.", "known_errors": ["Against 15 barriers of small molecules on Ru, Rh, Ir and NiAl, derived from measurements (three are those of functionals that match molecular beams, one of them RPBE), the mean absolute error was 0.41 eV (46% of the mean size) in rev-vdW-DF2, 0.50 (55%) in r²SCAN+rVV10, 0.35 (39%) in optB88-vdW and 0.16 (18%) in RPBE. On average rev-vdW-DF2 put the 7 from the gas 0.56 eV (77%) too low, the 5 splittings on the surface 0.29 eV (31%) too low and the 3 recombinations 0.28 eV (22%) too high. In rev-vdW-DF2, 29 differences between them of over 0.2 eV (0.87 on average) were 58% off, and 86% had the right sign. So rev-vdW-DF2 missed our pass mark (0.2 eV and 25%, with differences under 50% off and 85% right in sign). RPBE met it. Trends between faces are barely tested. No measured case had a halogen, a precursor or a large ligand, or was on Mo or a silicide.", "That check is of clean faces. Among spectators only two values were checked, water's binding among O on Ru and CO's barrier to burning among O on Rh (with 0.44 of a layer, against the measured 0.5), and the mean absolute error was 0.18 eV (20% of the mean size) in rev-vdW-DF2, 0.33 (37%) in r²SCAN+rVV10, 0.18 (21%) in optB88-vdW and 0.27 (30%) in RPBE. These are too few for a pass.", "A lower arrangement may exist. A fragment that is no step's reactant has seldom had such a start.", "Of 161 random states and tops on covered faces, a search twice as long from another seed found one lower by over 0.1 eV for 29 (18%), by 1.12 eV at most, and only a higher one for 25. It found one for 1 of the 2 that had none.", "In 14 random cases with no spin in the narrower cells, VASP's r²SCAN+rVV10 gave the saddles' heights over their two ends within 0.008 eV of this program's on average (1.0% of their mean size), and 0.04 eV at worst."], "outcome": "Its barrier is unknown, which doesn't show that the step is slow. At the top that was found, a spectator had reacted or been pushed off, or an atom of the slab had left its site. That may mean that the layer leaves it no room or reacts with it, or only that the search failed.", "notes": ["H2* has no energy on this layer, as no calculation of it there had given one."], "run_times": ["a search for a fragment's layers with the learned potential PET-MAD (126 atoms): 10,019 s on 16 vCPUs (AMD EPYC).", "anneals by molecular dynamics, and relaxations with a learned potential, and not DFT (120 atoms): 49 s on one shared H100.", "relaxations with a learned potential, and not DFT (120 atoms): 3 s on one shared H100.", "rev-vdW-DF2 relaxation of a slab in our DFT code, 2 runs (120 atoms): 119 to 208 s each on 16 vCPUs (AMD EPYC).", "rev-vdW-DF2 single point on a slab in our DFT code, with a search for lower electronic states, 3 runs (120 to 122 atoms): 119 to 464 s each on 16 vCPUs (AMD EPYC, Intel Xeon).", "a search for a fragment's poses with the learned potential PET-MAD (110 atoms): 163 s on 16 vCPUs (Intel Xeon).", "a search for a step's saddles with the learned potential PET-MAD, 2 runs (110 to 122 atoms): 1,164 to 1,613 s each on 16 vCPUs (AMD EPYC, Intel Xeon).", "a search for a fragment's poses among spectators with the learned potential PET-MAD (122 atoms): 2,217 s on 16 vCPUs (AMD EPYC).", "rev-vdW-DF2 search for a saddle and its ends in our DFT code, with the learned potential PET-MAD choosing the steps (122 atoms): 750 s on 16 vCPUs (AMD EPYC).", "r²SCAN+rVV10 single point on a slab in our DFT code, with a search for lower electronic states, 2 runs (120 to 122 atoms): 209 to 246 s each on 16 vCPUs (AMD EPYC).", "optB88-vdW single point on a slab in our DFT code, with a search for lower electronic states, 2 runs (120 to 122 atoms): 73 to 103 s each on 16 vCPUs (AMD EPYC).", "RPBE single point on a slab in our DFT code, with a search for lower electronic states, 2 runs (120 to 122 atoms): 65 to 88 s each on 16 vCPUs (AMD EPYC, Intel Xeon).", "rev-vdW-DF2 force constants of an adsorbate by finite differences in our DFT code (122 atoms): 187 s on 16 vCPUs (AMD EPYC)."]}